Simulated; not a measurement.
{"formula": "ThOI", "space_group": "R-3m", "property": "electric field gradients and quadrupole couplings", "method": {"name": "r²SCAN+rVV10", "program": "dft", "known_error": "In our tests on 74 crystals, 83 quadrupole couplings of various elements lay typically 10% from the measured ones, and within 25% four times in five, though small ones can be far off."}, "notes": ["The gradients are for atoms at rest. Vzz is the tensor's principal value of largest size. A coupling is the size of eQVzz/h, for the isotope's tabulated quadrupole moment Q (Stone, IAEA, INDC(NDS)-0833, 2021).", "Spin–orbit coupling is left out, which can move the gradients at and beside Th and I. In our tests it moved some heavy elements' by next to nothing, and Bi's in Bi₂Se₃ by over half.", "We haven't compared a gradient at Th with measurement, so the known error doesn't cover it."], "caution": "The crystal's structure or ground state is in some doubt; see the notes after the results.", "structure": {"cell": {"a": 4.097, "c": 32.559}, "sites": [["Th", "6c", 0, 0, 0.2091], ["O", "6c", 0, 0, 0.1375], ["I", "6c", 0, 0, 0.3867]], "relaxed_in": "r²SCAN+rVV10", "starting_structure": "a calculated one from the Alexandria database"}, "values": {"sites": {"Th": {"Vzz_1e21_V_per_m2": 11.7, "asymmetry": 0.0, "isotope": "229Th", "quadrupole_coupling_size_MHz": 876, "highest_NQR_line_MHz": 263}, "O": {"Vzz_1e21_V_per_m2": 0.41, "asymmetry": 0.0, "isotope": "17O", "quadrupole_coupling_size_MHz": 0.255, "highest_NQR_line_MHz": 0.076}, "I": {"Vzz_1e21_V_per_m2": 7.57, "asymmetry": 0.0, "Vzz_axis": "along c", "isotope": "127I", "quadrupole_coupling_size_MHz": 126, "highest_NQR_line_MHz": 37.8}}}, "ground_state": {"method": "r²SCAN+rVV10", "program": "dft", "energy_above_hull_meV_per_atom": 3, "magnetic_order": "none"}, "notes_on_the_results": {"notes": ["By Löwdin's projections, I's p orbital along the axis of Vzz holds 1.72 electrons, and the two across it 1.76 each on average. These counts move charge from anions to cations, so they compare only between sites with like neighbours, and to about 0.03 electron. In our tests an imbalance of under 0.2 electron followed the gradient poorly.", "The remaining notes are on the crystal's structure and ground state.", "At its size, the gap in r²SCAN+rVV10 is typically 20 to 40% too narrow, by our tests, and can be under half the real one."]}, "run_times": {"this_property": ["r²SCAN+rVV10 single point with electric field gradients (6 atoms, 338 k-points): 20 s on 4 vCPUs (Intel Xeon).", "r²SCAN+rVV10 single point (6 atoms, 338 k-points): 21 s on 4 vCPUs (Intel Xeon).", "Together these used 2.7 vCPU-minutes."]}}